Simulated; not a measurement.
{"formula": "RuAs2", "space_group": "Pnnm", "property": "relaxed structure and ground state", "method": {"name": "revPBE", "program": "dft", "in_general": "The crystal is relaxed with density functional theory in a plane-wave PAW code, using revPBE, a GGA functional, with spin. DFT starts from a learned potential's guess (PET-MAD or PET-OMat) where that lies near the starting structure, and from the starting structure too where the guess goes far. A few collinear magnetic orders are tried wherever a moment survives, and the relaxation keeps the starting symmetry unless such an order lowers it. All this is at 0 K, for perfectly ordered crystals, without zero-point energy, spin–orbit coupling, a Hubbard U or long-range dispersion forces."}, "structure": {"cell": {"a": 5.502, "b": 6.264, "c": 3.024}, "sites": [["Ru", "2a", 0, 0, 0], ["As", "4g", 0.171, 0.3655, 0]], "relaxed_in": "revPBE", "starting_structure": "a measured one from the Crystallography Open Database", "before_relaxation": {"space_group": "Pnnm", "cell": {"a": 5.428, "b": 6.183, "c": 2.968}, "sites": [["Ru", "2a", 0, 0, 0], ["As", "4g", 0.17, 0.3666, 0]]}}, "values": {"volume_Å3_per_atom": 17.37, "density_g_per_cm3": 7.99, "formation_energy_eV_per_atom": -0.325, "band_gap_eV": 0.45, "least_direct_gap_eV": 0.78, "magnetic_order": "none"}, "measured": ["Measured at an unlisted temperature: a = 5.428 Å, b = 6.183 Å and c = 2.968 Å (Acta Chemica Scandinavica A 31, 253, 1977; COD 9009914). The relaxed volume is 4.6% larger. In the measured cell, the relaxed fractional coordinates put every atom within 0.01 Å of its measured place."], "notes_on_the_results": {"notes": ["Relaxed RuAs₂: space group Pnnm, 6 atoms in the primitive cell, 17.37 Å³ per atom, 7.99 g/cm³", "Neighbours: Ru has 6 As (2 at 2.48 and 4 at 2.50 Å) and 2 Ru at 3.02 Å [RuAs₆ octahedron, angles 74 to 106°]. As has 3 Ru (1 at 2.48 and 2 at 2.50 Å) and 1 As at 2.53 Å.", "Formation energy: −0.325 eV per atom, from hcp Ru (space group P6_3/mmc) and grey As (space group R-3m).", "Magnetism: no moments survive from a start with parallel spins.", "Band gap (revPBE): 0.45 eV, indirect, from a point near k = (0.5, 0.5, 0.16) to a point near k = (0, 0, 0.25). The least direct gap is 0.78 eV, at a point near k = (0, 0.25, 0.26). Here k is in the reciprocal axes of the conventional cell."]}, "run_times": {"this_calculation": ["revPBE single point, 3 runs (6 atoms): from 4 s (384 k-points) to 5 s (360 k-points) on 4 vCPUs (AMD EPYC), summing to 14 s.", "revPBE relaxation (6 atoms, 168 k-points, 6 steps): 6 s on 4 vCPUs (AMD EPYC).", "revPBE single point with band energies, 5 runs (6 atoms, 216 k-points): from 4 s (bands at 20 k-points) to 7 s (bands at 206 k-points) on 4 vCPUs (AMD EPYC), summing to 25 s.", "Together these used 3.0 vCPU-minutes."]}}